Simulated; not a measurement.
{"formula": "Cs2RbF3", "space_group": "Immm", "property": "spin–orbit splittings at the band edges", "method": {"name": "r²SCAN with spin–orbit coupling", "program": "dft", "known_error": "In our tests on 11 semiconductors with no atom heavier than tellurium, r²SCAN's split-off energies were typically 5% under the measured ones (in Carrier and Wei, arXiv:cond-mat/0403409), while its gaps are usually too narrow, and its spin splittings have had only one test against measurement (Sakano et al., arXiv:1205.3005)."}, "notes": ["The bands, and so the gap, were made self-consistent with spin–orbit coupling, with no atom moved.", "The crystal has an inversion, which with time reversal keeps every level twofold, so no band's spins are split.", "Coordinates of k are in the reciprocal axes of the conventional cell.", "The remaining notes are on the crystal's structure and ground state.", "The gap of a halide in r²SCAN is typically 25 to 35% too narrow, by our tests."], "values": {"r²SCAN_gap_without_the_coupling_eV": 6.13, "r²SCAN_gap_with_the_coupling_eV": 6.11, "valence_top_at": "zone-boundary point k = (0, 0, 1)", "conduction_bottom_at": "Γ", "valence_spin_splitting_meV": 0, "valence_spin_splitting_coefficient_α_eV_Å": 0, "conduction_spin_splitting_meV": 0, "conduction_spin_splitting_coefficient_α_eV_Å": 0}, "structure": {"cell": {"a": 4.155, "b": 5.897, "c": 12.522}, "sites": [["Cs", "4i", 0, 0, 0.3328], ["Rb", "2a", 0, 0, 0], ["F", "2d", 0.5, 0, 0.5], ["F", "4j", 0.5, 0, 0.1544]], "relaxed_in": "r²SCAN", "starting_structure": "a calculated one from the Alexandria database"}, "ground_state": {"method": "r²SCAN", "program": "dft", "energy_above_hull_meV_per_atom": 7, "magnetic_order": "none"}, "notes_on_the_results": {"notes": ["Without the coupling, neither edge is a threefold level that lies clear of the other bands, so no split-off energy is given."]}, "run_times": {"this_property": ["r²SCAN+SOC single point with band energies (6 atoms, 64 k-points, with a search for the band edges over many further k-points): 10 s on 16 vCPUs (Intel Xeon)."]}}